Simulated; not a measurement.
{"formula": "GaAsO4", "space_group": "P3_121", "property": "point defect", "of": {"defect": "Mo on As's site"}, "method": {"name": "HSE06 supercell at one k-point, with the atoms held where r²SCAN left them after a search in PBEsol, and corrected for its size", "program": "VASP 6.6.1, with our DFT code for the band gap and the permittivities, and pydefect 0.10.1 for the correction", "known_error": "Twenty donors' levels were 0.13 eV from measured ones on average, but the eight deeper than 0.1 eV were 0.3 off and the worst 1.2."}, "notes": ["Charges from +1 to −1 were calculated, in a supercell of 72 atoms whose images lie 10.0 Å apart. There, at one mean-value k-point, away from Γ, VASP relaxed eight defect structures with PBEsol, and then, with r²SCAN, the best at each charge that the defect held. A relaxation stops, often at its first step in the second functional, once it is predicted to gain under 4 meV more in the first or 8 meV in the second, and that gain is counted. One that runs out of steps may have up to 50 meV left. The size correction (after Kumagai and Oba) uses a static permittivity of 5.9 to 6.0 by axis.", "Only the nearest neighbours are listed, so longer bonds may be left out.", "The remaining notes are on the crystal's structure and ground state.", "The gap in r²SCAN is typically 20 to 30% too narrow, by our tests."], "caution": "Some of these results are doubtful; see the notes after them.", "structure": {"cell": {"a": 4.999, "c": 11.439}, "sites": [["Ga", "3a", 0.451, 0, "1/3"], ["As", "3b", 0.4491, 0, "5/6"], ["O", "6c", 0.0801, 0.6825, 0.2836], ["O", "6c", 0.1014, 0.7044, 0.7949]], "relaxed_in": "r²SCAN", "starting_structure": "a measured one from the Crystallography Open Database"}, "values": {"host_band_gap_eV": 5.41, "stable_charges": [1, 0, -1], "transition_levels": [{"charges": "+1/0", "above_valence_band_eV": 4.31, "below_conduction_band_eV": 1.1}, {"charges": "0/-1", "above_valence_band_eV": 4.8, "below_conduction_band_eV": 0.61}]}, "ground_state": {"method": "r²SCAN", "program": "our DFT code", "energy_above_hull_meV_per_atom": 0, "magnetic_order": "none"}, "notes_on_the_results": {"notes": ["VASP then ran HSE06 on three of the defect's structures and on the perfect cell, with the atoms held. Those are the states that were stable in r²SCAN or might become so, and the hybrid hasn't tested any other charge. The valence-band top is the perfect cell's highest level, moved by r²SCAN's step from its k-point to the true top, and the gap of 5.4 eV is HSE06's by our DFT code.", "As the Fermi level rises through the gap, the defect's charge goes from +1 to 0, then −1. (+1/0) lies 4.31 eV above the valence-band top and 1.10 eV below the conduction-band bottom. (0/−1) lies 4.80 eV above the valence-band top and 0.61 eV below the conduction-band bottom.", "Counting from the valence-band top, the study from r²SCAN's energies, in the same gap, has (+1/−1) at 4.42 eV.", "At a charge of +1, it has 4 O at 1.77 Å, where As had 4 O at 1.68 Å. At a charge of 0, with one unpaired electron and 84% of the atoms' spin on one Mo, it has 4 O at 1.84 Å, where As had 4 O at 1.68 Å. At a charge of −1, it has 5 O at 1.80 to 1.90 Å, where As had 4 O at 1.68 Å, and lies 0.4 Å off the site, and one O atom has moved 1.3 Å towards the defect's site.", "At a charge of +1, HSE06 leaves a force of 1.0 eV/Å, net of any in the perfect cell, on an atom, so that state might gain up to some tenths of an eV by relaxing.", "Where Mo has a partly filled d or f shell, its levels are less sure, since its structures and spins are r²SCAN's, and a hybrid too can misplace such a shell. At a charge of −1 the extra electrons spread widely from each of the search's usual starting structures that settled in PBEsol, whose conduction band lies too low. So three distorted starting structures were relaxed again at a k-point where that band lies 0.89 eV higher. The lowest structure that kept those electrons localised was relaxed in r²SCAN at the usual k-point, and kept them there too.", "HSE06 often makes so wide a gap too narrow, by a few tenths of an eV or, in the widest, by over 2 eV, so levels may lie further from one edge or both than is given, and one just inside the true gap may be missed."]}, "run_times": {"this_property": ["Our DFT code, r²SCAN single point (18 atoms, 50 k-points): 8 s on 4 vCPUs (AMD EPYC 9R45).", "Our DFT code, HSE06 single point (18 atoms, 36 k-points): 29 s on 16 vCPUs (AMD EPYC).", "Our DFT code, r²SCAN single point with band energies (18 atoms, 72 k-points, bands at 4 k-points): 12 s on 4 vCPUs (Intel Xeon 6975P-C).", "Our DFT code, r²SCAN DFPT Γ-point phonons, permittivity and Born charges with their ground state (18 atoms, 50 k-points, further k-points of its own for the field's response): 1.8 min on 4 vCPUs (Intel Xeon 6975P-C).", "pydefect, finite-size charge corrections, 10 runs: 2 to 3 s each on 4 vCPUs, summing to 22 s.", "Its runs, timed or not, include those on the perfect crystal, and the semilocal search for the defect's structures."]}}